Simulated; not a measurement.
{"formula": "Ca2P2O7·2H2O", "space_group": "P-1", "property": "large polarons", "method": {"name": "r²SCAN, by Fröhlich's model and Feynman's solution of it, from the band masses, the Born charges and the vibrations at Γ", "program": "dft", "known_error": "In our tests on six simple semiconductors and halides, the electrons' coupling lay within 20% of the value that follows from measurements in five (listed by Devreese, arXiv:cond-mat/0004497) and was half of it in CuCl (whose measured phonon we took from memory), and holes, edges of d or f bands and compounds of Pb, Bi or Po weren't tested."}, "notes": ["Masses are in electron masses, at the polar phonons' energy from each band edge, and α is the Fröhlich coupling. The model leaves out short-range forces, which can trap a carrier whatever its α.", "Here k is in the reciprocal vectors of the cell that is given.", "The remaining notes are on the crystal's structure and ground state.", "The gap in r²SCAN is typically 20 to 30% too narrow, by our tests."], "values": {"electron_frohlich_coupling": 2.75, "electron_polaron_binding_meV": 184, "electron_polaron_mass_m_e": 0.97, "hole_frohlich_coupling": 11.4, "hole_polaron_binding_meV": null, "hole_polaron_mass_m_e": null, "mean_longitudinal_polar_phonon_meV": 64}, "structure": {"cell": {"a": 6.679, "b": 7.322, "c": 8.213, "alpha": 85.09, "beta": 77.26, "gamma": 72.56}, "sites": [["Ca", "2i", 0.1905, 0.2523, 0.0057], ["Ca", "2i", 0.2384, 0.6404, 0.2565], ["H", "2i", 0.1646, 0.2729, 0.5224], ["H", "2i", 0.1919, 0.0893, 0.6356], ["H", "2i", 0.1735, 0.0533, 0.3544], ["H", "2i", 0.3995, 0.9863, 0.2432], ["P", "2i", 0.2406, 0.5078, 0.6864], ["P", "2i", 0.3334, 0.7879, 0.8534], ["O", "2i", 0.0222, 0.5118, 0.7992], ["O", "2i", 0.101, 0.1673, 0.5615], ["O", "2i", 0.1588, 0.7605, -0.0008], ["O", "2i", 0.2483, 0.9996, 0.2444], ["O", "2i", 0.248, 0.4783, 0.5061], ["O", "2i", 0.2762, 0.7165, 0.6919], ["O", "2i", 0.3221, 0.9975, 0.8152], ["O", "2i", 0.4108, 0.3627, 0.7637], ["O", "2i", 0.4427, 0.3306, 0.1296]], "relaxed_in": "r²SCAN", "starting_structure": "a measured one from the Crystallography Open Database"}, "ground_state": {"method": "r²SCAN", "program": "dft", "energy_above_hull_meV_per_atom": 6, "magnetic_order": "none"}, "notes_on_the_results": {"notes": ["ε∞ is 2.50 and ε₀ is 6.27, and 1/ε∞ − 1/ε₀, as a mean over directions, is 0.241. The longitudinal polar modes that screen most lie between 26 and 149 meV. One mean stands for them only roughly.", "Electrons, at Γ: the conductivity mass is 0.55, and α uses ⟨√m⟩² = 0.54. Summed over the polar modes, α is 2.75, and with a mean phonon of 64 meV the length √(ħ/2mω) is 10.4 Å. The polaron is bound by 184 meV, and its mass is 0.97.", "Holes, at the zone-boundary point k = (0, 0.5, 0.5): the conductivity mass is 8.1, and α uses ⟨√m⟩² = 9.2. Summed over the polar modes, α is 11.42, and with a mean phonon of 65 meV the length √(ħ/2mω) is 2.5 Å. The polaron is bound by 1080 meV, and its mass is 4000. With the band's anisotropy, the coupling adds to the polaron's mass, to first order, as α = 16.35 would in a round band. By direction and band, the masses run from about 2.5 to 220 or more, so one mass stands for them only roughly. The polaron's binding and mass count as no value, since so strongly coupled a carrier may well trap itself and hop, which a large polaron's model doesn't describe. Many carriers would lie further from the edge than the band was followed, so the conductivity mass and the polaron's mass are rough.", "Each band within 0.12 eV of an edge is calculated out to 0.4 Å⁻¹ from it, and interpolated smoothly between the calculated directions. The conductivity mass is from the carriers' mean squared speed in those bands, by Boltzmann's weights. Their kT is set to two fifths of the phonons' energy, so that a parabolic band's current would be carried at that energy.", "For the coupling and the range of masses, a band is taken as a parabola in each direction, which understates α and the polaron's mass where it flattens further out. Where it doesn't reach the phonons' energy, the parabola is fitted where it comes nearest to that, and is rough. In the coupling, a split-off band counts by its Boltzmann factor at 300 K, or is left out if it's over 0.04 eV away and flat in some direction. A polaron's mass is the conductivity mass times the factor that Feynman's whole solution gives for the ellipsoid that best fits its band."]}, "run_times": {"this_property": ["r²SCAN DFPT Γ-point phonons, permittivity and Born charges with their ground state (34 atoms, 32 k-points, further k-points of its own for the field's response): 59 s on 16 vCPUs (AMD EPYC).", "r²SCAN single point with band energies, 4 runs (34 atoms, 32 k-points): from 7 s (bands at 30 k-points) to 47 s (bands at 189 k-points) on 16 vCPUs, summing to 83 s.", "r²SCAN single point with band energies (34 atoms, 32 k-points, bands at 190 k-points): 55 s on 16 vCPUs (Intel Xeon).", "Together these used 53 vCPU-minutes."]}}